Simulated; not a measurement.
{"formula": "Tl3Bi2CrTe6", "space_group": "C2/m", "property": "electric field gradients and quadrupole couplings", "method": {"name": "r²SCAN+rVV10", "program": "dft", "known_error": "In our tests on 74 crystals, none a known magnet or with a U, 83 quadrupole couplings lay typically 10% from the measured ones, but small ones can be far off, and in four salts with nearly degenerate d orbitals Fe's Mössbauer splittings were mostly 1.6 to 3 times too large."}, "notes": ["The gradients are for atoms at rest. Vzz is the tensor's principal value of largest size. A coupling is the size of eQVzz/h, for the isotope's tabulated quadrupole moment Q (Stone, IAEA, INDC(NDS)-0833, 2021, and for Bi arXiv:2503.19488). A site's number counts its element's sites in the structure's order. The gradients are calculated with harder PAW data than usual, which can change the gradients at elements other than Bi by about a tenth.", "Spin–orbit coupling is left out, which can move the gradients at and beside Tl, Bi and Te. In our tests it moved some heavy elements' by next to nothing, and Bi's in Bi₂Se₃ by over half.", "The gradients are those of the magnetic state, whose order, uneven filling of the orbitals or slight distortion can give a site a gradient or an asymmetry that the structure's symmetry forbids. Where it makes a site's atoms differ, the largest is given. An NQR line leaves out the hyperfine field of that order, which would split it.", "The remaining notes are on the crystal's structure and ground state.", "r²SCAN+rVV10 can give a metal moments that are too large, or that the real one lacks, and can choose the wrong order."], "caution": "Some of these results are doubtful; see the notes after them.", "structure": {"cell": {"a": 7.582, "b": 13.097, "c": 8.266, "beta": 107.62}, "sites": [["Tl", "2a", 0, 0, 0], ["Tl", "4g", 0, 0.3207, 0], ["Bi", "4h", 0, 0.1651, 0.5], ["Cr", "2d", 0, 0.5, 0.5], ["Te", "4i", 0.2712, 0, 0.7165], ["Te", "8j", 0.2186, 0.3493, 0.7079]], "relaxed_in": "r²SCAN+rVV10", "starting_structure": "a calculated one from the Alexandria database"}, "values": {"sites": {"Tl1": {"Vzz_1e21_V_per_m2": -12.0, "asymmetry": 0.84}, "Tl2": {"Vzz_1e21_V_per_m2": -9.07, "asymmetry": 0.12}, "Bi": {"Vzz_1e21_V_per_m2": 1.61, "asymmetry": 0.61, "Vzz_axis": "at 83° to its shortest bond (to Te)", "isotope": "209Bi", "quadrupole_coupling_size_MHz": 16.4, "highest_NQR_line_MHz": 2.66}, "Cr": {"Vzz_1e21_V_per_m2": 0.63, "asymmetry": 0.07, "isotope": "53Cr", "quadrupole_coupling_size_MHz": 2.27, "highest_NQR_line_MHz": 1.14}, "Te1": {"Vzz_1e21_V_per_m2": -6.68, "asymmetry": 0.58}, "Te2": {"Vzz_1e21_V_per_m2": -7.91, "asymmetry": 0.18}}}, "ground_state": {"method": "r²SCAN+rVV10", "program": "dft", "energy_above_hull_meV_per_atom": 25, "magnetic_order": "ferromagnetic", "kind_of_order_is_decided_in_this_method": false}, "notes_on_the_results": {"notes": ["By Löwdin's projections, Bi's p orbital along the axis of Vzz holds 0.85 electrons, and the two across it 0.86 each on average. These counts move charge from anions to cations, so they compare only between sites with like neighbours, and to about 0.03 electron. In our tests an imbalance of under 0.2 electron followed the gradient poorly.", "At Tl1, Tl2, Cr, Te1 and Te2, a coarser mesh of k-points may change the gradient by up to a quarter, or by 0.04 × 10²¹ V/m² where it is small.", "Where the asymmetry is near 1, Vzz's sign and axis say little.", "The remaining notes are on the crystal's structure and ground state.", "The magnetic order is undecided, since the lowest states are too close to rank with confidence.", "The ground state's bands, in r²SCAN+rVV10, touch or overlap only slightly, and that functional can close a real gap.", "Spin–orbit coupling takes the ground state's density of states at the Fermi level from 0.03 to 0.08 per eV per atom."]}, "run_times": {"this_property": ["r²SCAN+rVV10 single point with electric field gradients, 2 runs (12 atoms, spin-polarised, 800 eV cutoff): 3.9 min (240 k-points) and 7.1 min (567 k-points) on 16 vCPUs.", "r²SCAN+rVV10 single point (12 atoms, 294 k-points, spin-polarised): 5.7 min on 16 vCPUs (Intel Xeon).", "Together these used 4.5 vCPU-hours."]}}